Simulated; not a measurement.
{"series": "the As 3d line of As that is bonded to two Al, one Ga and one In at an interface, from that of the In₀.₅Ga₀.₅As there, by the stack", "what_changes": "the stack, and the atom's own place and strain", "about": "These values are gathered from the members' own records, and the series may have further members that aren't given here. A pair of members is compared in the methods that have both. The methods disagree on it if two put it in opposite orders, each by more than any stated margin, and it's otherwise too close to tell if one is within that margin. Signs are counted likewise. A percentage is null where the mean size is within the margin. Agreement between methods doesn't show that they're right.", "quantities": [{"quantity": "its shift, in eV", "methods_and_checks": ["XPS binding energies by ΔSCF in VASP 6.6.1, with plane waves to 420 eV and PAW potentials, in the screened hybrid HSE06, the meta-GGA r²SCAN and the GGA PBEsol, each self-consistent. A binding energy is the total energy with one core electron taken from one atom, less the ground state's, with the atoms held. The valence electrons relax about the hole. The hole is spherical and has no spin, and the other core electrons are frozen, so there are no multiplets, spin–orbit splittings, satellites or widths. The structures were relaxed beforehand in our DFT code's HSE06. The runs have the one k-point (¼, ¼, ¼). The electron leaves the cell, and the hole's periodic images are removed by this study's own solution of Komsa and Pasquarello's model, with the layers' calculated optical permittivities. That leaves a lone hole at its nearest interface, with the thick layer on each side going on for ever, and with any layer of under 8.5 Å between them as it is. No layer has free carriers. Each binding energy is calculated as a difference from the same line in a gas. A shift uses no measured value. The valence edge of In₀.₅Ga₀.₅As is its bulk's, at the layer's middle in the clean stack, in each functional's own bands, and a crystal's includes spin–orbit coupling. Its distance from this cell's last filled level is our DFT code's, with r²SCAN's for PBEsol. A measurement from the Fermi level is higher by that level's height over the edge. Against measurements, this study's HSE06 values (r²SCAN's at metals) were off on average by 0.32 eV (28.4%) in 55 shifts of atoms at interfaces or defects (with the right sign in 50 of the 51 of 0.3 eV or more), 0.33 eV (12.1%) in 16 shifts between layers (with the right sign in 16 of the 16 of 0.3 eV or more) and 0.42 eV (42% of a typical shift of 1 eV) in 38 lines counted from another element's or from a metal's Fermi level. Our marks are 25% with nine right signs in ten for each of the first two groups, and 0.5 eV for the third. By those, the first misses. Without GeO₂'s values, whose miss led us to change Ge's PAW file, the first group was 0.29 eV (26.6%) off, and the first misses. 49 more measured values have no calculated one. A measured peak's assignment to a bonding is itself often inferred, and some were measured on another shell, as Ga's and Ge's 3d. Of the shifts in the first two groups, As's 2 were 0.53 eV (54%) off. As a test of the frozen core, HSE06's shifts between gas molecules were set against all-electron ΔSCF in PySCF: As 3d was, in one shift, 0.16 eV (4%) too large. Each value is one atom's, in one small model, and atoms of one bonding differ by a few tenths of an eV in a glass. The core is frozen but for the hole."], "members": [{"member": "As102 in a stack of Al₂O₃ on As-terminated In₀.₅Ga₀.₅As(001), 0.6 Å into the In₀.₅Ga₀.₅As from interface 1", "note": "Its faces' As was allowed to bond to the film's metal but not to O, which sets a large dipole. Seven As atoms there are threefold. In HSE06 the film's bands, and probably its defects' levels with them, lie 1.7 eV lower against the channel than on a cation-terminated (001) face, and the barrier for electrons is 1.1 eV in place of 2.8. Measured barriers are nearer the latter.", "HSE06": 0.57, "r²SCAN": 0.53, "PBEsol": 0.45}, {"member": "As5 in a stack of Al₂O₃ on As-terminated In₀.₅Ga₀.₅As(001), 1.0 Å into the In₀.₅Ga₀.₅As from interface 2", "note": "Its faces' As was allowed to bond to the film's metal but not to O, which sets a large dipole. Seven As atoms there are threefold. In HSE06 the film's bands, and probably its defects' levels with them, lie 1.7 eV lower against the channel than on a cation-terminated (001) face, and the barrier for electrons is 1.1 eV in place of 2.8. Measured barriers are nearer the latter.", "HSE06": 0.04, "r²SCAN": -0.02, "PBEsol": -0.09}], "agreement": {"margin": 0.1, "all methods": {"on_each_member's_sign": {"agree": 1, "disagree": 0, "too_close_to_tell": 1}, "on_each_pair's_order": {"agree": 1, "disagree": 0}}, "r²SCAN against HSE06": {"on_each_member's_sign": {"agree": 1, "disagree": 0, "too_close_to_tell": 1}, "on_each_pair's_order": {"agree": 1, "disagree": 0}, "mean_difference": -0.05, "mean_absolute_difference_as_percent_of_the_mean_size": 16.4, "mean_absolute_difference_in_changes_between_members_as_percent_of_their_mean_size": 3.8}, "PBEsol against HSE06": {"on_each_member's_sign": {"agree": 1, "disagree": 0, "too_close_to_tell": 1}, "on_each_pair's_order": {"agree": 1, "disagree": 0}, "mean_difference": -0.125, "mean_absolute_difference_as_percent_of_the_mean_size": 41.0, "mean_absolute_difference_in_changes_between_members_as_percent_of_their_mean_size": 1.9}}}]}